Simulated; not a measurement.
{"step": "the O vacancy + H₂ → 2 H on its cations", "site": "a vacancy of O", "place": "2.2 Å into the amorphous Al₂O₃ from interface 1, amorphous In₃GaZn₂O₈ under amorphous Al₂O₃", "stack": "amorphous Al₂O₃ on amorphous In₃GaZn₂O₈", "series": ["the reactions of one O vacancy (at O122, a vacancy of O) in a stack of amorphous Al₂O₃ on amorphous In₃GaZn₂O₈, by the reagent", "the step the O vacancy + H₂ → 2 H on its cations, at the O vacancy of amorphous Al₂O₃ in a stack of amorphous Al₂O₃ on amorphous In₃GaZn₂O₈, by its depth at interface 1, amorphous In₃GaZn₂O₈ under amorphous Al₂O₃", "the O vacancy + H₂ → 2 H on its cations, at the vacancy that O122 leaves in a stack of amorphous Al₂O₃ on amorphous InGa₃Zn₂O₈, and in stacks made from the same glass, by the channel's share of In among In and Ga"], "model": "The clean cell has 270 atoms and is 11.0 × 11.0 Å in the plane. It repeats 15 Å of amorphous In₃GaZn₂O₈ and 12 Å of amorphous Al₂O₃, with no vacuum. The periodic stack has 15 Å of amorphous In₃GaZn₂O₈ and 12 Å of amorphous Al₂O₃, with two abrupt interfaces and no hydrogen. Both glasses were melted and quenched together, with walls to keep their cations from mixing, on the learned potential NEP89, and then annealed on the learned potential PET-MAD, while a restraint kept the layers from polarising along the normal. This one was chosen from 8 that r²SCAN relaxed, by their energies, gaps, built-in fields and odd coordinations. It was quenched as InGaZnO₄, and In then replaced half of the Ga, evenly in depth and on the sites with more neighbours. r²SCAN aged it by keeping whichever of 882 local disturbances lowered it, and relaxed its atoms and its period at a fixed area. The glass rearranged on that replacement, with atoms moving by up to 2.1 Å, so a site may have other neighbours than in the InGaZnO₄ stack. It is one model of many possible local structures.", "method": "Plane-wave PAW DFT in our DFT code, with waves that fade out about a cutoff of 510 eV and end at 561, the one k-point (¼, ¼, ¼) and 0.01 eV of Gaussian smearing. A model of springs sketched routes for this step, with its possible partners and the sides from which they meet. A learned potential followed those, and proposed 3 routes. The meta-GGA r²SCAN took a single point at each one's top, and relaxed the ends of the lowest 1, with all atoms free in a fixed lattice. It ran a climbing-image nudged elastic band of five inner images on 1 of them. The screened hybrid HSE06 then relaxed that route's ends and band again. The values in the double range-separated hybrid HISS are single points on HSE06's structures. The values in r²SCAN+rVV10 and the GGA RPBE are single points on r²SCAN's structures. The periodic images of each stage's fitted dipole are removed by this study's own model of layered dielectrics. Every functional's start, top and end were solved with a search for lower electronic states. This is one step at one site of one model, and another mechanism can be lower. The energies have no vibrations, tunnelling or temperature.", "known_errors": "Against 10 measured activation energies of H₂'s reaction with dangling bonds and of the H's loss, with zero-point terms, HSE06 was 0.35 eV off on average (16% of their size). That missed our marks, but beat predicting no change between like cases. The others' mean misses were: HISS 0.36 eV (17%), r²SCAN 0.39 eV (18%). At the Si and Ge of a channel, its barriers counted from H₂ in the gas were on average 0.33 eV too low (21%), and its energies to free an H atom 0.48 eV too high (18%). Some of the measured barriers count from H₂ dissolved in the oxide, which could move that first error by 0.1 eV (6%) either way. Those are all in Si, SiGe, SiC or SiO₂, and no other material's, passivant's or step's energy was checked. In 162 cases drawn at random, a wider search from another seed found a top over 0.1 eV lower in r²SCAN for 11, by up to 1.05 eV (65% of its barrier). In 124 cases, VASP's r²SCAN barrier on the same structures differed by 0.01 eV on average (0.9%). A site alone was relaxed once from the clean stack's structure, with no search for lower forms. ", "notes": ["In HSE06 and r²SCAN an atom over 5 Å away moves by over 0.4 Å between the ends, so the energies may include a change in the stack itself.", "The two paths differ in whether O134–Al171, Al159–O249 and Al170–O222 change, so some of the functionals' spread may come from that.", "In HSE06, HISS, r²SCAN, r²SCAN+rVV10 and RPBE the start has two electrons in the stack's own bands, or on atoms further from the site. Its energy then may depend on this thin cell, so no barrier or reaction energy uses it."], "conventions": "The reaction energy is the end's less the start's. Each is this route's own local minimum, with the reactants or the products side by side, and their lowest form can lie well under it. Atoms keep their numbers in the clean stack, but for added ones and the site's own H, which follow those, and z runs across the layers. Each near atom is given in one periodic image, so a bond may cross the cell's edge. An IAO charge is an atom's charge in our DFT code's intrinsic atomic orbitals.", "bonds_in_HSE06": {"broken": ["Ga11–O264", "Zn44–O104", "O97–Al187", "O134–Al171", "Al165–O222", "H271–H272"], "formed": ["In25–H272", "Zn44–O264", "Al183–H271", "Al187–O249"]}, "reverse_barrier_eV": {"HSE06": 0.3, "HISS": 0.44, "r²SCAN": 0.28, "r²SCAN+rVV10": 0.28}, "paths": {"HSE06": {"distance_along_it_angstrom": [0.0, 1.11, 2.4, 3.55, 4.49, 5.45, 6.34], "uncorrected_energy_eV": [0.0, 0.35, 0.51, 0.63, 0.55, 0.53, 0.33], "lengths_angstrom": {"Ga11–O264": [2.12, 2.16, 2.49, 2.52, 2.62, 2.62, 2.54], "In25–H272": [2.56, 2.5, 2.37, 1.83, 1.67, 1.7, 1.8], "Zn44–O104": [2.07, 2.13, 2.42, 2.43, 2.49, 2.49, 2.46], "Zn44–O264": [2.77, 2.57, 2.16, 2.14, 2.1, 2.08, 2.11], "O97–Al187": [1.95, 1.99, 2.13, 2.5, 2.57, 2.57, 2.52], "O134–Al171": [2.24, 2.07, 2.08, 2.16, 2.72, 2.7, 2.69], "Al165–O222": [2.13, 2.18, 2.46, 2.76, 2.8, 2.79, 2.66], "Al178–H271": [3.08, 2.87, 3.04, 3.5, 3.73, 4.01, 4.24], "Al183–H271": [2.15, 2.02, 1.86, 1.65, 1.6, 1.62, 1.67], "Al187–O249": [2.35, 2.26, 2.09, 1.9, 1.88, 1.88, 1.89], "H271–H272": [0.76, 0.76, 0.78, 1.06, 1.61, 1.93, 2.19]}}, "r²SCAN": {"distance_along_it_angstrom": [0.0, 0.76, 1.53, 2.36, 3.11, 4.09, 5.16], "uncorrected_energy_eV": [0.0, 0.05, 0.39, 0.74, 0.84, 0.83, 0.57], "lengths_angstrom": {"Ga11–O264": [2.14, 2.17, 2.33, 2.53, 2.63, 2.65, 2.56], "In25–H272": [2.56, 2.53, 2.45, 2.32, 1.85, 1.69, 1.81], "Zn44–O104": [2.09, 2.11, 2.22, 2.38, 2.46, 2.44, 2.42], "Zn44–O264": [2.74, 2.62, 2.37, 2.18, 2.1, 2.08, 2.1], "O97–Al187": [1.96, 2.01, 2.3, 2.47, 2.56, 2.59, 2.56], "Al159–O249": [2.04, 2.06, 2.17, 2.26, 2.33, 2.36, 2.35], "Al165–O222": [2.17, 2.53, 2.72, 2.78, 2.83, 2.83, 2.78], "Al170–O222": [2.68, 2.4, 2.23, 2.19, 2.15, 2.15, 2.21], "Al178–H271": [3.02, 2.99, 3.06, 3.26, 3.52, 3.96, 4.26], "Al183–H271": [2.13, 2.1, 2.04, 1.89, 1.65, 1.62, 1.66], "Al187–O249": [2.33, 2.23, 2.0, 1.92, 1.88, 1.87, 1.88], "H271–H272": [0.76, 0.76, 0.76, 0.79, 1.04, 1.83, 2.18]}}}, "hydrogen's_vibrations_in_r²SCAN": {"moving_atoms_with_all_others_held": ["H271", "H272"], "harmonic_modes_per_cm": {"start": [244, 360, 391, 611, 1015, 4162], "top": [493, 743, 881, 919, 1185, 1638], "end": [554, 825, 923, 1068, 1553, 1697]}, "note": "The top's unstable mode needs atoms that are held here, so it isn't among these, and the top's zero-point term keeps a mode too many.", "zero_point_energy_to_add_eV": {"barrier": {"H": -0.057, "D": -0.041}, "reverse_barrier": {"H": -0.047, "D": -0.033}, "reaction_energy": {"H": -0.01, "D": -0.007}}}, "electrons_in_HSE06": {"gap of amorphous In₃GaZn₂O₈, eV": 2.26, "start": {"iao_charges": {"H271": 0.1, "H272": 0.01, "Al183": 1.39, "Al178": 1.33, "In25": 1.28}}, "top": {"iao_charges": {"H271": -0.16, "H272": 0.02, "Al183": 1.25, "Al178": 1.33, "In25": 0.83}, "localised orbitals over the valence edge of amorphous In₃GaZn₂O₈": [{"eV": 1.97, "spin": "both", "filling": 1.0, "largest_shares": {"In25": 0.23, "H271": 0.19, "H272": 0.17, "O225": 0.06}}]}, "end": {"iao_charges": {"H271": -0.26, "H272": -0.21, "Al183": 1.15, "Al178": 1.33, "In25": 1.16}, "localised orbitals over the valence edge of amorphous In₃GaZn₂O₈": [{"eV": 0.87, "spin": "both", "filling": 1.0, "largest_shares": {"H271": 0.4, "H272": 0.13, "O220": 0.1}}]}}, "ends_in_HSE06": {"start": [{"atom": "H271", "bonds_angstrom": {"H272": 0.758}}, {"atom": "H272", "bonds_angstrom": {"H271": 0.758}}, {"atom": "Al183", "bonds_angstrom": {"O205": 1.695, "O199": 1.702, "O220": 1.723}, "bond_angles_degrees": [115.6, 117.7, 126.7]}, {"atom": "Al178", "bonds_angstrom": {"O264": 1.741, "O262": 1.758, "O101": 1.776, "O259": 1.823}, "bond_angles_degrees": [91.7, 96.3, 108.5, 118.8, 121.0, 122.2]}, {"atom": "In25", "bonds_angstrom": {"O106": 2.045, "O117": 2.053, "O229": 2.096, "O225": 2.186}, "bond_angles_degrees": [93.7, 95.8, 107.3, 114.9, 120.9, 122.9]}], "end": [{"atom": "H271", "bonds_angstrom": {"Al183": 1.668}}, {"atom": "H272", "bonds_angstrom": {"In25": 1.803}}, {"atom": "Al183", "bonds_angstrom": {"H271": 1.668, "O205": 1.79, "O199": 1.79, "O220": 1.807}, "bond_angles_degrees": [82.7, 89.4, 99.0, 111.0, 113.7, 156.3]}, {"atom": "Al178", "bonds_angstrom": {"O264": 1.734, "O262": 1.759, "O101": 1.798, "O259": 1.842}, "bond_angles_degrees": [96.3, 96.8, 112.6, 112.8, 119.0, 120.3]}, {"atom": "In25", "bonds_angstrom": {"H272": 1.803, "O106": 2.089, "O117": 2.155, "O229": 2.166, "O225": 2.296}}]}, "near_atoms_in_HSE06_angstrom": {"start": {"H272": [0.01, -0.13, 0.69], "H271": [-0.69, -0.4, 0.58], "In25": [0.9, 0.73, -1.54], "Al183": [-0.68, 0.99, 2.22], "O205": [-0.61, 2.35, 1.22], "O229": [1.81, 1.48, 0.18], "O225": [0.92, -1.45, -1.72], "Al146": [1.26, -2.48, -0.23], "O115": [-0.46, -2.75, 0.13], "O220": [0.79, 0.43, 2.92], "O106": [-0.77, 1.85, -1.88], "O264": [-2.21, -0.78, -1.64], "O199": [-2.08, 0.14, 2.68], "Al171": [1.25, 3.1, 0.76], "O262": [-3.08, -1.57, 0.95], "Al178": [-3.55, -0.73, -0.52], "O101": [-3.63, 1.04, -0.62], "Al157": [-2.0, -3.12, 0.96], "Ga11": [-2.53, 1.24, -2.19], "O117": [1.69, 1.09, -3.4], "O213": [1.62, -2.36, 2.71], "Al167": [0.94, -1.14, 3.76], "O134": [1.06, 3.93, -1.32], "O270": [-1.73, -2.9, 2.72], "O204": [3.41, 2.3, -1.72], "O228": [1.55, 2.97, 2.61], "Ga8": [3.49, 0.97, -2.97], "Al150": [-2.18, -1.49, 3.82], "O260": [-2.85, -3.71, -0.61], "O234": [-0.57, -1.24, 4.55], "Al145": [-3.52, 1.07, 3.49], "Zn44": [-2.91, -1.09, -4.3], "Al147": [-4.44, -2.09, 1.93], "O259": [-5.06, -1.7, -0.83], "O104": [-2.43, -1.32, -6.31], "Al165": [0.29, 3.68, 6.41], "O249": [-1.55, -0.37, 7.0], "Al187": [0.09, 1.14, 7.72], "O97": [0.82, 2.92, 8.02], "O222": [1.24, 5.43, 7.16]}, "top, those over 0.1 Å from the start": {"H272": [0.0, 0.0, 0.0], "H271": [-0.37, -0.48, 0.87], "In25": [0.57, 0.67, -1.61], "Al183": [-0.58, 0.73, 1.97], "O205": [-0.49, 2.31, 1.24], "O229": [2.11, 1.54, 0.76], "O225": [0.88, -1.76, -1.92], "Al146": [1.27, -2.52, -0.34], "O115": [-0.43, -2.85, 0.06], "O106": [-0.96, 1.99, -2.31], "O264": [-2.36, -0.99, -1.91], "Al171": [1.32, 3.14, 0.84], "Al178": [-3.52, -0.77, -0.64], "O101": [-3.56, 1.03, -0.73], "Ga11": [-2.73, 1.46, -2.36], "O117": [1.58, 1.07, -3.43], "O134": [1.12, 3.83, -1.2], "O204": [3.35, 2.2, -1.61], "O228": [1.69, 3.12, 2.7], "Ga8": [3.35, 0.9, -2.88], "Zn44": [-2.97, -1.16, -3.95], "Al165": [0.21, 3.46, 6.34], "O249": [-1.46, -0.45, 7.1], "Al187": [-0.15, 0.8, 7.68], "O97": [0.79, 3.09, 7.98], "O222": [1.65, 5.54, 7.43]}, "end, those over 0.1 Å from the start": {"H272": [-0.37, -0.01, 0.01], "H271": [-0.16, -1.1, 1.89], "In25": [0.63, 0.68, -1.33], "Al183": [-0.53, 0.53, 1.88], "O205": [-0.48, 2.22, 1.28], "O229": [1.91, 1.58, 0.16], "O225": [0.92, -1.55, -1.79], "O115": [-0.48, -2.86, 0.03], "O220": [0.85, 0.61, 3.05], "O106": [-0.85, 1.96, -2.06], "O264": [-2.39, -0.98, -1.91], "Al171": [1.25, 3.04, 0.9], "Al178": [-3.54, -0.74, -0.64], "O101": [-3.59, 1.05, -0.73], "Ga11": [-2.63, 1.52, -2.31], "O117": [1.54, 1.07, -3.25], "Al167": [0.87, -1.08, 3.6], "O134": [0.95, 4.05, -1.58], "O228": [1.67, 3.08, 2.67], "Ga8": [3.35, 0.95, -2.91], "Al150": [-2.14, -1.42, 3.73], "Al145": [-3.47, 1.11, 3.38], "Zn44": [-2.98, -1.09, -3.93], "Al165": [0.21, 3.47, 6.35], "O249": [-1.49, -0.47, 7.08], "Al187": [-0.17, 0.76, 7.66], "O97": [0.8, 3.06, 7.99], "O222": [1.56, 5.53, 7.36]}}, "run_times": ["r²SCAN relaxation in our DFT code (270 atoms): 64 s on 16 vCPUs (AMD EPYC).", "r²SCAN single point with a search for lower states in our DFT code, 5 runs (269 to 271 atoms): 129 to 249 s each on 16 vCPUs (AMD EPYC).", "sketches of the reaction's routes from a model of springs: 5 s on 2 vCPUs (AMD EPYC).", "searches for saddles and their ends with a learned potential, and not DFT (271 atoms): 126 s on one shared H100.", "r²SCAN single point in our DFT code, 3 runs (271 atoms): 53 to 65 s each on 16 vCPUs (AMD EPYC).", "r²SCAN relaxation of a reaction's end in our DFT code, 3 runs (269 to 271 atoms): 146 to 313 s each on 16 vCPUs (AMD EPYC).", "r²SCAN elastic band in our DFT code (271 atoms): 1,966 s on 16 vCPUs (AMD EPYC).", "HSE06 relaxation in our DFT code (270 atoms): 32 s on one H200.", "HSE06 single point with a search for lower states in our DFT code (270 atoms): 598 s on 32 vCPUs (AMD EPYC).", "HSE06 relaxation of a reaction's end in our DFT code, 3 runs (269 to 271 atoms): 24 to 34 s each on one H200.", "HSE06 elastic band in our DFT code (271 atoms): 284 s on one H200.", "HSE06 single point with a search for lower states in our DFT code, 2 runs (271 atoms): 37 to 40 s each on one H100.", "HSE06 single point with a search for lower states in our DFT code, 2 runs (269 to 271 atoms): 41 to 42 s each on one H200.", "HISS single point with a search for lower states in our DFT code, 2 runs (271 atoms): 54 to 56 s each on one H100.", "HISS single point with a search for lower states in our DFT code (270 atoms): 909 s on 32 vCPUs (Intel Xeon).", "HISS single point with a search for lower states in our DFT code, 2 runs (269 to 271 atoms): 53 to 63 s each on one H200.", "RPBE single point with a search for lower states in our DFT code, 5 runs (269 to 271 atoms): 140 to 265 s each on 16 vCPUs (AMD EPYC, Intel Xeon).", "r²SCAN+rVV10 single point with a search for lower states in our DFT code, 5 runs (269 to 271 atoms): 165 to 229 s each on 16 vCPUs (AMD EPYC).", "r²SCAN displacements of hydrogen in our DFT code, 3 runs (271 atoms): 401 to 489 s each on 16 vCPUs (AMD EPYC)."]}